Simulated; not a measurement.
{"formula": "Sc4Ru7Ge6", "space_group": "Im-3m", "property": "optical response and colour of a metal", "method": {"name": "r²SCAN", "program": "dft", "known_error": "In our tests on 21 metals, its reflectance near 633 nm missed the measured one by 4 percentage points in the median, but by 19 to 28 in copper, TiN and AuAl₂, and in an earlier test by 38 in VN."}, "notes": ["The spectrum is that of independent particles, without local fields or spin–orbit coupling. The free electrons' damping isn't calculated, but taken as 0.1 eV. The transitions between bands are smeared by 0.1 eV, and their lifetimes, which would smooth peaks and dips, are left out.", "A reflectance is a flat surface's at normal incidence, and the colour is that of its mirror reflection in daylight. They and ε are means over polarisations. The film is free-standing and has that mean ε, and the sunlight is AM1.5G. The sphere is far smaller than the wavelength, and a value for a range is a mean over photon energy. The dip is the lowest clear local minimum from 390 to 750 nm, and its place is only rough.", "The lowest plasmon is taken as the first energy at which ε₁ rises through zero with an ε₂ under 2, or under 5 if that zero is sharp. The strongest peak of energy loss can lie far higher. Over 8 eV ε₁ often grazes zero, so the plasmon can be many eV wide, and another zero could have counted. Its energy hasn't been tested against measurement."], "values": {"unscreened_plasma_energy_of_free_electrons_eV": 2.28, "lowest_plasmon_eV": 20.22, "interband_onset_eV": null, "reflectance_percent": {"450 nm": 51, "550 nm": 53, "633 nm": 52, "650 nm": 53}, "permittivity_at_633_nm": {"ε1": 6.5, "ε2": 23}, "dip_in_reflectance": {"wavelength_nm": 430, "reflectance_percent": 49}, "interband_ε2": {"0.5 eV": 48, "0.75 eV": 41, "1 eV": 32, "1.25 eV": 31, "1.5 eV": 19, "2 eV": 22, "3 eV": 19, "5 eV": 8.4}, "colour_CIELAB": {"L*": 77, "a*": 0, "b*": 1, "C*": 1}, "sunlight_absorbed_by_an_opaque_piece_percent": 45, "daylight_through_a_10_nm_film_percent": 19, "absorption_of_a_small_sphere_in_water_um2_per_um3": {"400 to 700 nm": 11, "700 to 1350 nm": 4.6}, "mean_interband_ε2_from_800_to_2500_nm": 34}, "structure": {"cell": {"a": 8.11}, "sites": [["Sc", "8c", 0.25, 0.25, 0.25], ["Ru", "2a", 0, 0, 0], ["Ru", "12d", 0.25, 0, 0.5], ["Ge", "12e", 0.3104, 0, 0]], "relaxed_in": "r²SCAN", "starting_structure": "a calculated one from the Materials Project"}, "ground_state": {"method": "r²SCAN", "program": "dft", "energy_above_hull_meV_per_atom": 12, "magnetic_order": "none"}, "notes_on_the_results": {"notes": ["The DFT code found the electrons' ground state again for the spectrum, with its own PAW datasets, at the structure that an earlier build had relaxed. The spectrum's ε₁ includes, at each photon energy, the part from the empty bands above those that are summed, and from the atoms' cores where their datasets allow that.", "The mean ε₁ first rises through zero at 0.55 eV, but with an ε₂ of 46 that is too damped to count as a plasmon. The lowest zero that is sharp, or has little loss, is the plasmon at 20.22 eV.", "The mean ε₂ of the transitions between bands is already over 1 at 0.3 eV, the lowest energy that is looked at, so no onset is given. A clear window, in which it stays under 1 just above the plasmon, is looked for only where the plasmon lies under 5 eV.", "Between 0.5 and 5 eV, a small sphere of it in water absorbs with its most prominent peak at 1.48 eV, where its cross-section for each volume is 6.5 μm² per μm³ and ε is 5.8 + 20i. By 5 eV that cross-section has risen further, to 64. The sphere's plasmon needs ε₁ near −3.5 and a small ε₂."]}, "run_times": {"this_property": ["r²SCAN single point with independent-particle optics (17 atoms, 6×6×6 k-mesh, 138 empty bands, k·p interpolation between the k-points): 87 s on 16 vCPUs (Intel Xeon)."]}}